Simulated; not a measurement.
{"molecule": "RuS", "what": "The cross section and rate for the ionisation of ruthenium monosulfide by electrons, with its polarisability, in the gas", "formula": "RuS", "about": "Each species is calculated as one molecule in vacuum, in its lowest form found. Molecules are chosen to fill series, and some have never been made.", "series": ["The ions of MS, in the gas", "The ions of RuSₙ, in the gas"], "method": {"structure": "The lowest form found of the neutral, a quintet, from starts that the learned potential OrbMol-v2 proposed. It was relaxed in ωB97X-D3(BJ), in PySCF.", "cross_section": "The binary-encounter-Bethe (BEB) model of Kim and Rudd (Phys. Rev. A 50, 3954), a formula with no fitted constant, on the binding and kinetic energies of Hartree–Fock orbitals from PySCF 2.15.1. Those are in def2-TZVP. The level with the largest share (100%) of the orbital that ωB97X-D3(BJ)'s ion lacks is moved to ωB97M-V's vertical ionisation energy, as is any that lies above that, and the others keep Hartree–Fock's energies, which are often too deep. The rates depend strongly on those levels, so they're rougher than the peak. It's the total over all the ions that a collision gives, but leaves out excitation followed by autoionisation. Orbitals of like energies are listed together. Atoms beyond Ne have that basis uncontracted, and SBKJC core potentials, after Huo and Kim (Chem. Phys. Lett. 319, 576). Ionisation from those cores is left out.", "on_G₀W₀'s_levels": "The same sum, on ωB97X-D3(BJ)'s orbitals in that basis, with their binding energies from PySCF's G₀W₀ (density-fitted, by analytic continuation), and with no level moved. Each estimates a band of the photoelectron spectrum, without spin–orbit coupling, though beyond about 20 eV a real band often breaks up into satellites. Levels that DFT puts deeper than 40 eV only keep DFT's energies, and are marked so. A level's make-up is Löwdin's, in the free atoms' orbitals. Each spin has levels of its own, which only roughly stand for the ion's multiplets.", "dipole_and_polarisability": "ωB97M-V without its VV10 term, in PySCF, with all electrons in x2c-TZVPPall and diffuse functions. The polarisability is the electronic part alone, from the dipole in small static fields."}, "checks_against_measurements": ["On 1 measured peak cross section of a transition metal's compound, BEB on Hartree–Fock's levels is off by 0.30 Å² (2.0%), but that is too few to judge. BEB on G₀W₀'s levels is off by 9.7%.", "The rates, and the cross sections away from the peak, aren't checked.", "On 23 measured first photoelectron bands of transition metals' compounds (mostly closed shells), G₀W₀ is off by a mean of 0.25 eV (2.6%) and at most 0.7 eV, which passes the limit of 5% that was set beforehand. Their deeper levels aren't checked.", "On 16 measured polarisabilities (of hydrides, halides, three metallocenes and OsO4), ωB97M-V is off by a mean of 0.31 Å³ (3.6%), which passes the limit of 6% that was set beforehand, as do its trends. It had no case like this one, so this counts as unchecked."], "vertical_ionisation_energy_eV": {"ωB97M-V": 8.37, "PBE0-D3(BJ)": 8.33, "r²SCAN-D4": 8.39, "B2GP-PLYP-D3(BJ)": 8.42, "CCSD(T)": 8.31}, "Hartree–Fock_orbitals_[binding_eV,kinetic_eV,electrons]": [[8.4, 23.1, 1], [8.8, 25.1, 4], [10.3, 30.2, 1], [10.8, 67.8, 1, "moved to the ionisation energy"], [13.0, 69.0, 1], [14.1, 70.2, 1], [14.5, 58.2, 1], [14.8, 63.7, 2], [22.1, 16.0, 1], [23.5, 15.6, 1], [57.4, 60.2, 3], [64.2, 59.8, 3], [85.4, 37.3, 1], [90.9, 37.0, 1]], "BEB_cross_section_Å²": {"10 eV": 0.83, "12 eV": 2.14, "15 eV": 3.87, "20 eV": 6.21, "30 eV": 8.81, "50 eV": 10.4, "70 eV": 10.4, "100 eV": 9.73, "200 eV": 7.47, "500 eV": 4.31, "1000 eV": 2.6}, "its_peak": {"eV": 59, "Å²": 10.4}, "BEB_rate_coefficient_for_Maxwellian_electrons_m³_per_s": {"kT = 2 eV": {"value": 9.7e-16, "with_the_methods'_highest_and_lowest_ionisation_energies": [9.7e-16, 9.8e-16]}, "kT = 3 eV": {"value": 5.6e-15, "with_the_methods'_highest_and_lowest_ionisation_energies": [5.6e-15, 5.6e-15]}, "kT = 5 eV": {"value": 2.6e-14, "with_the_methods'_highest_and_lowest_ionisation_energies": [2.6e-14, 2.6e-14]}, "kT = 10 eV": {"value": 1e-13, "with_the_methods'_highest_and_lowest_ionisation_energies": [1e-13, 1e-13]}}, "on_G₀W₀'s_levels": {"G₀W₀_levels_[binding_eV,kinetic_eV,electrons,make-up]": [[8.1, 30.9, 1, "46% S 3p, 26% Ru 4d"], [8.1, 65.3, 1, "100% Ru 4d"], [8.3, 37.1, 2, "70% S 3p, 28% Ru 4d"], [9.3, 32.7, 2, "55% S 3p, 43% Ru 4d"], [9.7, 66.5, 1, "100% Ru 4d"], [10.3, 35.0, 1, "59% S 3p, 32% Ru 4d"], [10.4, 67.7, 1, "100% Ru 4d"], [11.4, 48.8, 2, "71% Ru 4d, 29% S 3p"], [11.8, 47.5, 1, "57% Ru 4d, 36% S 3p"], [19.2, 15.6, 1, "86% S 3s"], [20.5, 15.0, 1, "87% S 3s"], [51.6, 60.2, 3, "99% Ru 4p", "DFT's"], [54.2, 60.1, 3, "100% Ru 4p", "DFT's"], [75.2, 37.3, 1, "99% Ru 4s", "DFT's"], [77.5, 37.3, 1, "99% Ru 4s", "DFT's"]], "BEB_cross_section_Å²": {"10 eV": 0.787, "12 eV": 2.11, "15 eV": 4.14, "20 eV": 6.63, "30 eV": 9.54, "50 eV": 11.3, "70 eV": 11.4, "100 eV": 10.8, "200 eV": 8.35, "500 eV": 4.83, "1000 eV": 2.91}, "its_peak": {"eV": 62, "Å²": 11.5}, "BEB_rate_coefficient_for_Maxwellian_electrons_m³_per_s": {"kT = 2 eV": 1e-15, "kT = 3 eV": 5.9e-15, "kT = 5 eV": 2.8e-14, "kT = 10 eV": 1.1e-13}, "agreement": "Its first level, at 8.12 eV, is 3% below ωB97M-V's vertical ionisation energy without its spin–orbit shift. Its peak is 10% above that on Hartree–Fock's levels, and its rate at kT = 3 eV is 4% above theirs."}, "in_ωB97M-V": {"dipole_moment_D": 4.56, "mean_polarisability_Å³": 9.37}, "atoms_in_ωB97X-D3(BJ)_Å": "Ru 0.000 0.000 0.000; S -1.591 0.545 1.196", "run_times": ["ωB97X-D3(BJ) relaxations of a neutral species, with its vibrations, and its single points in four functionals and with spin–orbit coupling, and its ions at that structure, its Hartree–Fock orbitals and its dipole in small fields, in PySCF (2 atoms): 273 s on 4 vCPUs (AMD EPYC).", "ωB97X-D3(BJ) single points of a neutral and its cation, with the neutral's Hartree–Fock orbitals and G0W0 levels, in PySCF (2 atoms): 23 s on 4 vCPUs (Intel Xeon)."]}